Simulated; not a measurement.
{"formula": "LiAg", "space_group": "I4_1/amd", "property": "optical response and colour of a metal", "method": {"name": "r²SCAN", "program": "dft", "known_error": "In our tests on 21 metals, its reflectance near 633 nm missed the measured one by 4 percentage points in the median, but by 19 to 28 in copper, TiN and AuAl₂, and in an earlier test by 38 in VN."}, "notes": ["The spectrum is that of independent particles, without local fields or spin–orbit coupling. The free electrons' damping isn't calculated, but taken as 0.1 eV. The transitions between bands are smeared by 0.1 eV, and their lifetimes, which would smooth peaks and dips, are left out.", "A reflectance is a flat surface's at normal incidence, and the colour is that of its mirror reflection in daylight. They and ε are means over polarisations. The film is free-standing and has that mean ε, and the sunlight is AM1.5G. The sphere is far smaller than the wavelength, and a value for a range is a mean over photon energy.", "r²SCAN puts the filled d bands of Ag too high, so any transitions from them begin too low, in a true metal by some tenths of an eV.", "The lowest plasmon is taken as the first energy at which ε₁ rises through zero with an ε₂ under 2, or under 5 if that zero is sharp. The strongest peak of energy loss can lie far higher. Over 8 eV ε₁ often grazes zero, so the plasmon can be many eV wide, and another zero could have counted. Its energy hasn't been tested against measurement."], "structure": {"origin_choice": 2, "cell": {"a": 4.637, "c": 6.121}, "sites": [["Li", "4a", 0, 0.75, 0.125], ["Ag", "4b", 0, 0.25, 0.375]], "relaxed_in": "r²SCAN", "starting_structure": "a calculated one from the Materials Project"}, "values": {"unscreened_plasma_energy_of_free_electrons_eV": 6.8, "least_unscreened_plasma_energy_over_polarisations_eV": 6.6, "polarisation_of_plasmon_and_onset": "none, as they are those of the mean ε", "lowest_plasmon_eV": 8.16, "interband_onset_eV": null, "reflectance_percent": {"450 nm": 81, "550 nm": 83, "633 nm": 82, "650 nm": 82}, "permittivity_at_633_nm": {"ε1": -16, "ε2": 7.5}, "interband_ε2": {"0.5 eV": 46, "0.75 eV": 49, "1 eV": 27, "1.25 eV": 16, "1.5 eV": 9.2, "2 eV": 6.5, "3 eV": 2.0, "5 eV": 3.4}, "plasmonic_quality_−ε1/ε2_at_633_nm": 2.2, "colour_CIELAB": {"L*": 93, "a*": -1, "b*": 2, "C*": 2}, "sunlight_absorbed_by_an_opaque_piece_percent": 16, "daylight_through_a_10_nm_film_percent": 44, "width_of_hyperbolic_range_eV": 0.0, "absorption_of_a_small_sphere_in_water_um2_per_um3": {"400 to 700 nm": 28, "700 to 1350 nm": 2.4}, "mean_interband_ε2_from_800_to_2500_nm": 30}, "ground_state": {"method": "r²SCAN", "program": "dft", "energy_above_hull_meV_per_atom": 17, "magnetic_order": "none"}, "notes_on_the_results": {"notes": ["The free electrons' plasma energy is 6.80 eV (6.9 across c and 6.6 along c). The mean ε₁ first rises through zero at 4.42 eV, but with an ε₂ of 2.4 that is too damped to count as a plasmon. With such a loss a zero counts only if its width is under a fifth of its energy, and this one's width is 1.29 eV. The lowest zero that is sharp, or has little loss, is the plasmon at 8.16 eV. By axis, the lowest plasmons are: none under 8 eV (a zero at 4.35 eV is too damped) across c and 7.81 eV along c.", "Up to 8 eV, the mean ε₂ of the transitions between bands has local peaks of 54 at 0.6 eV and 3.5 at 4.8 eV. It is already over 1 at 0.3 eV, the lowest energy that is looked at, so no onset is given. A clear window, in which it stays under 1 just above the plasmon, is looked for only where the plasmon lies under 5 eV.", "Between 0.5 and 5 eV, a small sphere of it in water absorbs with its most prominent peak at 3.45 eV, where its cross-section for each volume is 236 μm² per μm³ and ε is −3.7 + 1.6i for the polarisation that absorbs most. The sphere's plasmon needs ε₁ near −3.5 and a small ε₂.", "From 4.36 eV to 4.70 eV, ε₁ is negative for one polarisation and positive for another, and that is the widest of several such stretches. But to count as hyperbolic it has to be larger in size than ε₂ in both, and no such range is 0.05 eV wide. Within that stretch it comes nearest at 4.47 eV, where ε is 0.50 + 2.7i across c and −0.38 + 2.2i along c.", "The remaining notes are on the crystal's structure and ground state.", "The crystal lies 17 meV per atom above another structure of this formula, one from Alexandria in space group I4_1/amd too, with much the same sites but 2% smaller in volume."]}, "run_times": {"this_property": ["r²SCAN single point with independent-particle optics (4 atoms, 10×10×10 k-mesh, 45 bands, k·p interpolation between the k-points): 28 s on 4 vCPUs (AMD EPYC)."]}}